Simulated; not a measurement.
{"material": "amorphous SiO₂/largely crystalline HfO₂ with an oxide layer of 75% U and 25% B", "family": "dipole layers between amorphous silica and largely crystalline hafnia", "design": {"dopant": "U", "codopant": "B", "share": 25}, "added_cations_1e14_per_cm2": {"B": 1.81, "U": 5.44}, "method": "Learned potentials made this structure. NEP89 quenched the two films, and PET-MAD relaxed them, and then, with every mass set to 25 u, melted the middle of the stack at 5000 K, held it at 3200 K for 4.5 ps, cooled it to 1400 K in 9 ps and then to 100 K, and relaxed it. r²SCAN at 500 eV (PAW, Γ point, dipole correction) then relaxed it for up to 12 steps, towards 0.12 eV/Å. Atoms tagged 0 stayed where the potentials put them, and those tagged 2 moved as one body. The undoped stacks' and crystalline oxides' values were calculated beforehand in the DFT code, with the same PAW files. A threshold shift is the vacuum step of a blank, which is the same stack with a layer of HfO₂, less this stack's.", "check_against_measurements": "This method missed its check: for six elements, differences between mean shifts were 0.32 V off, where 0.25 was allowed and predicting no change gives 0.44. That supports a large change's direction, and not its size. The other quantities are unchecked. No measured shift was compared for B. No measured shift was compared for U.", "limits": "There is no silicon channel, gate metal or fixed charge, and the layer was put at the interface by hand. The potentials have no explicit long-range electrostatics. PET-MAD's energies favour large dipoles more than r²SCAN's do, so it probably exaggerates differences between layers. The slab's free faces can set its gap. The melt's height is fixed by an assumed volume for each oxide, which the added thickness mostly repeats.", "note": "This is one small glass. Its step scatters from glass to glass by 0.6 to 1.2 V, depending on the layer, so only the mean of many is a prediction. A state's shares are as the DFT code divides it among the atoms, and another division would give other shares.", "zero_of_the_shifts": "The blank only adds HfO₂ to HfO₂, which should shift nothing, yet its vacuum step lies 0.26 ± 0.05 V from that of the stack with no layer, for an unknown cause. So the zero of these shifts is unsure by about that much, and those from the blank were mostly more negative than the measured ones.", "threshold_shift_of_all_cells_V": {"mean": -0.336, "standard_error": 0.064, "cells": 117, "mean_from_the_stack_with_no_layer": -0.076}, "r2SCAN": {"vacuum_step_hafnia_less_silica_eV": -1.442, "slab_gap_eV": 1.528, "highest_filled_state_shares": {"Si": 0.0, "O": 0.96, "Hf": 0.04, "U": 0.01, "B": 0.0}, "lowest_empty_state_shares": {"Si": 0.0, "O": 0.09, "Hf": 0.0, "U": 0.9, "B": 0.0}, "threshold_shift_V": -0.58, "largest_force_left_eV_per_angstrom": 0.218, "dopants": {"B": {"effective_coordination_number": 3.47, "oxygen_bond_angstrom": 1.421, "share_of_its_oxygens_on_Si": 0.0, "share_of_its_oxygens_on_Hf": 0.83}, "U": {"effective_coordination_number": 4.3, "oxygen_bond_angstrom": 2.002, "share_of_its_oxygens_on_Si": 0.31, "share_of_its_oxygens_on_Hf": 0.46}}, "Si_O_Si_bridges": 43, "oxygens_on_one_Si": 10, "O_O_bonds": 0}, "structure_from_the_learned_potentials": {"cell_angstrom": [10.5, 10.5, 30.0], "elements": "Si O Si O Si O Si Si O O O Si O Si O O O Si O O O O Si O Si O O O O Si O O O O O O Si Si Si Si Si O O O O O Si O O O O O O O O O Si O O O Si Si O O O Si O Si O O Si Si O O Hf Hf O O Hf O Hf O O O O Hf Hf O Hf O Hf O O Hf O O O O O Hf O Hf O O O O Hf O O O O Hf O O Hf O O Hf Hf O O Hf O Hf Hf O Hf O O O Hf O O O Hf O O O O O O Hf Hf O O U U U O O O O U O O O O O O O B O B U O O O U O O O O O", "tags": "01010000111111011111110110011001001011101000011110000010000101001101001012122112212112211222111221112121111122121111221112221212122122122212122211111111111111111111111111111", "positions_angstrom": [[3.743, 9.258, 7.228], [5.096, 3.549, 10.862], [0.996, 9.025, 6.387], [4.299, 9.107, 11.074], [5.669, 6.847, 7.394], [3.729, 0.395, 7.442], [1.188, 6.043, 6.068], [9.689, 3.949, 5.836], [9.277, 8.726, 12.543], [7.764, 0.062, 14.58], [0.713, 2.767, 12.062], [8.736, 1.089, 9.292], [1.438, 7.311, 10.065], [2.134, 3.534, 11.797], [6.398, 7.084, 8.82], [2.393, 4.48, 16.906], [2.008, 1.847, 16.9], [4.707, 3.261, 13.732], [0.335, 4.845, 9.917], [8.733, 10.22, 10.181], [4.824, 9.954, 14.025], [8.353, 7.984, 16.274], [3.985, 4.706, 6.189], [9.31, 0.808, 12.419], [3.197, 9.665, 13.889], [5.349, 4.508, 5.263], [6.988, 3.467, 7.097], [9.144, 2.302, 10.303], [1.66, 5.247, 21.134], [10.188, 5.199, 8.502], [9.614, 4.097, 7.463], [3.375, 8.126, 13.379], [8.946, 6.193, 8.786], [3.477, 3.138, 6.427], [2.048, 5.163, 11.755], [4.702, 2.614, 8.509], [5.814, 4.854, 11.471], [8.955, 7.148, 12.309], [4.145, 2.57, 10.028], [4.295, 1.884, 7.124], [9.663, 2.286, 11.849], [2.595, 9.152, 6.079], [4.532, 5.652, 7.439], [8.241, 4.316, 5.131], [0.747, 9.041, 7.998], [2.631, 3.079, 10.305], [0.968, 6.0, 10.903], [7.924, 7.298, 11.012], [10.333, 6.453, 11.91], [8.18, 1.117, 6.092], [0.695, 7.567, 5.72], [9.844, 1.242, 8.102], [0.072, 10.287, 5.899], [0.232, 5.026, 5.25], [1.855, 9.948, 10.273], [2.716, 5.594, 5.664], [6.854, 4.629, 5.945], [5.634, 1.477, 6.312], [7.288, 1.22, 8.503], [8.7, 3.325, 12.664], [9.772, 1.103, 6.45], [8.522, 9.992, 11.825], [5.046, 8.304, 6.892], [3.22, 8.6, 8.621], [7.106, 4.994, 10.458], [7.593, 6.376, 9.712], [6.85, 6.189, 6.455], [1.735, 8.682, 9.258], [0.929, 5.877, 7.678], [10.278, 2.436, 5.652], [3.197, 10.345, 11.106], [7.044, 1.832, 7.007], [7.96, 6.448, 18.532], [2.955, 3.196, 22.857], [1.912, 10.23, 17.08], [1.706, 6.687, 24.443], [5.809, 4.942, 24.867], [8.692, 9.552, 19.291], [1.968, 3.331, 20.865], [0.56, 4.938, 24.869], [1.707, 3.19, 24.443], [4.744, 0.937, 16.646], [8.204, 3.189, 22.857], [0.331, 0.445, 18.519], [1.411, 6.757, 15.488], [9.618, 8.438, 23.339], [6.956, 3.19, 24.444], [7.044, 1.58, 20.0], [3.723, 2.927, 17.07], [0.562, 8.438, 24.863], [4.369, 8.442, 23.339], [5.484, 10.191, 23.053], [4.028, 8.356, 21.254], [0.856, 3.383, 17.895], [3.208, 10.48, 18.76], [0.562, 1.44, 24.866], [8.203, 6.693, 22.856], [9.807, 3.926, 15.138], [0.2, 3.435, 19.874], [3.498, 10.305, 20.725], [3.003, 4.943, 24.815], [9.133, 4.874, 19.269], [0.232, 6.686, 23.053], [2.653, 3.185, 19.045], [1.728, 1.106, 20.918], [0.253, 5.38, 18.035], [7.508, 10.354, 20.739], [9.206, 5.786, 21.026], [0.234, 3.19, 23.053], [2.953, 10.189, 22.855], [7.264, 7.359, 20.641], [9.619, 4.938, 23.34], [10.332, 10.497, 16.003], [5.289, 2.994, 18.415], [7.384, 2.476, 18.003], [5.994, 9.175, 16.388], [8.254, 1.443, 24.815], [1.705, 10.188, 24.44], [4.923, 9.45, 18.056], [9.329, 0.947, 21.201], [7.617, 0.536, 17.433], [9.619, 1.44, 23.339], [5.811, 1.44, 24.868], [6.955, 6.691, 24.442], [5.588, 3.202, 20.418], [3.004, 8.44, 24.814], [0.273, 10.359, 20.426], [3.003, 1.442, 24.808], [7.317, 4.009, 19.584], [8.25, 4.941, 24.811], [4.369, 4.941, 23.34], [3.306, 8.568, 17.212], [8.254, 8.441, 24.815], [8.203, 10.192, 22.858], [2.474, 7.03, 20.859], [5.483, 3.19, 23.054], [2.954, 6.69, 22.856], [5.812, 8.443, 24.866], [6.046, 7.755, 18.585], [0.23, 10.189, 23.053], [5.141, 6.311, 11.534], [4.371, 1.44, 23.337], [6.957, 10.19, 24.444], [5.482, 6.692, 23.052], [5.558, 9.984, 19.936], [9.327, 9.765, 17.364], [5.368, 8.248, 12.523], [6.663, 7.116, 16.335], [0.642, 8.576, 17.545], [9.221, 3.183, 17.861], [5.612, 1.931, 13.665], [3.295, 3.222, 12.905], [1.993, 6.652, 17.154], [2.784, 6.557, 18.902], [6.935, 9.701, 12.06], [9.316, 8.25, 21.358], [4.398, 3.518, 15.292], [8.357, 6.169, 13.458], [7.474, 5.177, 16.006], [7.131, 2.587, 15.958], [7.082, 7.171, 19.301], [4.463, 4.63, 21.165], [8.51, 7.027, 21.342], [8.134, 4.19, 14.425], [2.357, 10.042, 15.169], [4.108, 1.037, 10.524], [1.574, 8.806, 20.631], [6.228, 0.659, 15.294], [6.198, 7.51, 14.033], [4.413, 1.601, 21.217], [2.706, 0.089, 12.623], [5.853, 4.391, 13.111], [5.014, 6.372, 16.425]]}, "structure_after_r2SCAN": {"cell_angstrom": [10.5, 10.5, 30.0], "elements": "Si O Si O Si O Si Si O O O Si O Si O O O Si O O O O Si O Si O O O O Si O O O O O O Si Si Si Si Si O O O O O Si O O O O O O O O O Si O O O Si Si O O O Si O Si O O Si Si O O Hf Hf O O Hf O Hf O O O O Hf Hf O Hf O Hf O O Hf O O O O O Hf O Hf O O O O Hf O O O O Hf O O Hf O O Hf Hf O O Hf O Hf Hf O Hf O O O Hf O O O Hf O O O O O O Hf Hf O O U U U O O O O U O O O O O O O B O B U O O O U O O O O O", "tags": "01010000111111011111110110011001001011101000011110000010000101001101001012122112212112211222111221112121111122121111221112221212122122122212122211111111111111111111111111111", "positions_angstrom": [[3.743, 9.258, 7.228], [4.93, 3.906, 10.705], [0.996, 9.025, 6.387], [4.24, 9.311, 11.046], [5.669, 6.847, 7.394], [3.729, 0.395, 7.442], [1.188, 6.043, 6.068], [9.689, 3.949, 5.836], [9.242, 8.877, 12.581], [7.601, 0.456, 14.707], [0.643, 2.905, 12.006], [8.731, 1.159, 9.302], [1.414, 7.443, 10.096], [2.053, 3.656, 11.695], [6.398, 7.084, 8.82], [2.046, 5.183, 16.62], [1.766, 2.476, 16.65], [4.58, 3.566, 13.624], [0.306, 4.939, 9.954], [8.739, 10.316, 10.227], [4.679, 10.25, 13.975], [8.257, 8.53, 16.183], [3.985, 4.706, 6.189], [9.235, 0.958, 12.47], [3.046, 9.985, 13.817], [5.349, 4.508, 5.263], [6.988, 3.467, 7.097], [9.059, 2.405, 10.326], [1.138, 6.019, 20.924], [10.188, 5.199, 8.502], [9.614, 4.097, 7.463], [3.27, 8.412, 13.402], [8.946, 6.193, 8.786], [3.477, 3.138, 6.427], [2.045, 5.289, 11.714], [4.702, 2.614, 8.509], [5.738, 5.097, 11.418], [8.962, 7.313, 12.266], [4.085, 2.759, 9.986], [4.295, 1.884, 7.124], [9.588, 2.428, 11.884], [2.595, 9.152, 6.079], [4.532, 5.652, 7.439], [8.241, 4.316, 5.131], [0.747, 9.041, 7.998], [2.532, 3.188, 10.196], [0.942, 6.126, 10.902], [8.014, 7.45, 10.926], [10.352, 6.595, 11.952], [8.18, 1.117, 6.092], [0.695, 7.567, 5.72], [9.844, 1.242, 8.102], [0.072, 10.287, 5.899], [0.232, 5.026, 5.25], [1.872, 10.123, 10.138], [2.716, 5.594, 5.664], [6.854, 4.629, 5.945], [5.634, 1.477, 6.312], [7.288, 1.22, 8.503], [8.738, 3.476, 12.827], [9.772, 1.103, 6.45], [8.489, 10.137, 11.859], [5.046, 8.304, 6.892], [3.22, 8.6, 8.621], [7.117, 5.128, 10.534], [7.621, 6.448, 9.707], [6.85, 6.189, 6.455], [1.746, 8.77, 9.248], [0.929, 5.877, 7.678], [10.278, 2.436, 5.652], [3.156, 10.56, 11.032], [7.044, 1.832, 7.007], [7.628, 7.075, 18.416], [2.432, 3.954, 22.676], [1.665, 10.899, 16.858], [1.183, 7.446, 24.262], [5.287, 5.7, 24.686], [8.417, 10.284, 19.035], [1.698, 4.161, 20.598], [0.037, 5.697, 24.689], [1.184, 3.948, 24.262], [4.497, 1.407, 16.606], [7.682, 3.948, 22.677], [0.002, 1.263, 18.235], [0.882, 7.432, 15.332], [9.095, 9.196, 23.158], [6.434, 3.949, 24.263], [6.631, 2.224, 19.776], [3.366, 3.649, 16.905], [0.039, 9.197, 24.683], [3.846, 9.2, 23.158], [4.961, 10.95, 22.873], [3.5, 9.089, 21.054], [0.42, 4.011, 17.533], [2.85, 11.021, 18.591], [0.039, 2.199, 24.685], [7.681, 7.451, 22.676], [9.936, 4.126, 15.453], [-0.112, 4.11, 19.637], [3.124, 11.052, 20.544], [2.48, 5.702, 24.634], [8.838, 5.474, 19.209], [-0.291, 7.445, 22.873], [2.28, 3.917, 18.744], [1.425, 1.919, 20.677], [-0.152, 6.031, 17.809], [7.172, 10.985, 20.534], [8.749, 6.466, 20.938], [-0.288, 3.949, 22.872], [2.43, 10.948, 22.675], [6.716, 7.85, 20.496], [9.096, 5.696, 23.159], [10.112, 11.219, 15.78], [4.936, 3.716, 18.255], [6.975, 3.174, 17.91], [5.866, 9.667, 16.408], [7.731, 2.202, 24.634], [1.182, 10.947, 24.26], [4.576, 9.9, 17.936], [8.898, 1.687, 21.003], [7.365, 1.271, 17.257], [9.096, 2.199, 23.159], [5.288, 2.198, 24.688], [6.432, 7.449, 24.261], [5.212, 3.91, 20.279], [2.481, 9.199, 24.633], [-0.075, 11.272, 20.18], [2.48, 2.2, 24.628], [6.947, 4.703, 19.503], [7.728, 5.7, 24.631], [3.846, 5.7, 23.159], [2.996, 9.106, 16.982], [7.731, 9.199, 24.634], [7.68, 10.95, 22.677], [1.893, 7.823, 20.693], [4.96, 3.949, 22.874], [2.431, 7.449, 22.676], [5.289, 9.201, 24.685], [5.572, 8.158, 18.429], [-0.293, 10.948, 22.873], [5.17, 6.606, 11.504], [3.848, 2.199, 23.157], [6.434, 10.949, 24.264], [4.96, 7.451, 22.871], [5.242, 10.563, 19.766], [9.045, 10.503, 17.108], [5.259, 8.501, 12.548], [6.642, 7.573, 16.298], [0.337, 9.318, 17.373], [8.794, 3.839, 17.821], [5.427, 2.19, 13.602], [3.207, 3.331, 12.786], [1.499, 7.316, 16.988], [2.251, 7.298, 18.759], [6.897, 9.859, 12.11], [8.645, 8.99, 21.177], [4.206, 3.95, 15.132], [8.328, 6.344, 13.409], [7.758, 5.708, 15.978], [6.945, 3.225, 15.735], [6.632, 7.676, 19.167], [3.865, 5.23, 20.91], [7.967, 7.693, 21.207], [8.255, 4.506, 14.544], [2.146, 10.522, 14.992], [4.114, 1.262, 10.582], [0.992, 9.591, 20.467], [5.991, 1.086, 15.28], [6.162, 7.786, 14.036], [4.051, 2.311, 21.024], [2.565, 0.312, 12.498], [5.741, 4.612, 13.008], [5.152, 6.583, 16.323]]}, "run_times": ["melt and quench of 2 cells with the learned potential PET-MAD, 64 runs (173 atoms): 2,401 to 6,276 s each on 4 vCPUs (AMD EPYC, Intel Xeon).", "r²SCAN relaxation, 126 runs (173 atoms): 574 to 7,458 s each on 16 vCPUs (AMD EPYC, Intel Xeon).", "HSE06 single point, 4 runs (173 atoms): 693 to 2,666 s each on 16 vCPUs (AMD EPYC, Intel Xeon)."]}